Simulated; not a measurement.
{"formula": "KZnTiSe3", "space_group": "P2_1/m", "property": "band gap", "method": {"name": "HSE06, without phonons or spin–orbit coupling", "program": "dft", "known_error": "In our tests on 44 magnetic insulators of 3d metals, HSE06 missed the measured gap, mostly an edge of absorption, by 0.7 eV on average, and was usually too wide."}, "notes": ["The least direct gap is taken within one spin.", "HSE06's band edges were sought on its k-mesh, at points where the ground state's bands lie at or near their edges, and where its own levels pointed to a narrower gap. So a place that symmetry doesn't fix is usually taken from those bands, and is only rough.", "HSE06 can hold up moments and open a false gap in a compound that is really a metal, as many with one d electron or a mixed valence are.", "Coordinates of k are in the reciprocal axes of the conventional cell.", "The remaining notes are on the crystal's structure and ground state.", "r²SCAN+rVV10 can give a metal moments that are too large, or that the real one lacks, and can choose the wrong order."], "caution": "Some of these results are doubtful; see the notes after them.", "structure": {"cell": {"a": 8.623, "b": 3.842, "c": 9.455, "beta": 110.08}, "sites": [["K", "2e", 0.2015, 0.25, 0.2425], ["Zn", "2e", 0.0864, 0.25, 0.6093], ["Ti", "2e", 0.6471, 0.25, 0.12], ["Se", "2e", 0.1351, 0.25, 0.8739], ["Se", "2e", 0.534, 0.25, 0.8369], ["Se", "2e", 0.7775, 0.25, 0.4575]], "relaxed_in": "r²SCAN+rVV10", "starting_structure": "a calculated one from the Alexandria database"}, "values": {"band_gap_eV": 1.29, "gap_type": "indirect", "valence_top_at": "near k = (0.15, 0, −0.47)", "conduction_bottom_at": "Γ", "least_direct_gap_eV": 1.34, "least_direct_gap_at": "near k = (0.03, 0, 0.2)", "sizes_of_the_largest_moments_within_atomic_spheres_μB": {"Ti": 0.84}}, "ground_state": {"method": "r²SCAN+rVV10", "program": "dft", "energy_above_hull_meV_per_atom": 24, "band_gap_eV": 0.0, "magnetic_order": "ferromagnetic", "kind_of_order_is_decided_in_this_method": false}, "notes_on_the_results": {"notes": ["Both edges belong to the majority spin.", "HSE06's state is the lower of two that were found with the d or f orbitals filled differently, by 12 meV per atom.", "The structure was relaxed as a metal's, since r²SCAN+rVV10 leaves it no gap.", "The remaining notes are on the crystal's structure and ground state.", "The magnetic order is undecided, since the lowest states are too close to rank with confidence.", "The ground state's bands, in r²SCAN+rVV10, touch or overlap only slightly, and that functional can close a real gap."]}, "run_times": {"this_property": ["HSE06 single point with band energies (12 atoms, 70 k-points, bands at 9 k-points, spin-polarised): 4.1 min on 16 vCPUs (Intel Xeon).", "HSE06 single point with band energies, 4 runs (12 atoms, 70 k-points, spin-polarised): from 72 s (bands at 9 k-points) to 2.1 min (bands at 21 k-points) on 32 vCPUs, summing to 5.8 min.", "PBEsol+U single point, 2 runs (12 atoms, 12 k-points, spin-polarised): 10 to 11 s each on 4 vCPUs.", "PBEsol+U search for the lowest filling of the orbitals (12 atoms, 12 k-points, spin-polarised, light settings): 4.3 min on 4 vCPUs (Intel Xeon).", "Together these used 4.5 vCPU-hours."]}}